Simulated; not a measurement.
{"formula": "AgPd2O4", "space_group": "C2/m", "property": "orbital make-up of the electronic states", "method": {"name": "r²SCAN, with Löwdin's projections of the states", "program": "our DFT code", "known_error": "In our tests on 61 crystals, our DFT code and VASP agreed within 0.05 eV on a centre and 1 point on a share nine times in ten, but another choice of orbitals often changes a share by 10 to 60% of itself, and typically moves a centre by 0.1 eV, or by 0.3 for an early metal's d and 0.7 for a metal's p."}, "notes": ["Our DFT code projects the states on free atoms' orbitals, made orthogonal by Löwdin's method, and our own script averages over energy, so counts and shares are approximate.", "A shell's centre is the mean energy of the middle 80% of its filled states, over all its element's atoms, and its marks are the means around their 10% and 90% points. Its count includes its share of the bonds, so a formally empty shell has one too.", "What a shell has below the lowest energy that is counted, as in the 2s bands of N, O and F, is left out, so its count can be short.", "Energies are from the Fermi level, and states are counted down to −12 eV. A shell may have gaps between its marks, so its centre is a mean and needn't be a level. Weight in a distant band can pull a mark far out, and the centre too.", "Densities of states are of both spins, and are converged to about 5%, except beside narrow peaks and in dips. Those at the Fermi level are averaged over about 0.1 eV, so beside a steep edge they take in its tail.", "The rest of the states lies in shells that aren't named, such as most elements' outer s, or in no orbital, as between the atoms. Most metals' empty p shells aren't projected on, so their neighbours' counts and shares take in part of that weight.", "The remaining notes are on the crystal's structure and ground state.", "Without a U, r²SCAN can turn an insulating oxide or halide with moments into a metal.", "r²SCAN can give a metal moments that are too large, or that the real one lacks, and can choose the wrong order."], "caution": "The crystal's structure or ground state is in some doubt; see the notes after the results.", "structure": {"cell": {"a": 12.267, "b": 3.066, "c": 5.449, "beta": 68.51}, "sites": [["Ag", "2b", 0, 0.5, 0], ["Pd", "4i", 0.2565, 0, 0.7488], ["O", "4i", 0.1582, 0, 0.1516], ["O", "4i", 0.3356, 0, 0.3339]], "relaxed_in": "r²SCAN", "starting_structure": "a calculated one from the Alexandria database"}, "values": {"filled_shells": {"Ag 4d": {"electrons_per_atom": 9.8, "centre_eV": -3.4, "lower_mark_eV": -5.2, "upper_mark_eV": -2.2}, "Pd 4d": {"electrons_per_atom": 8.1, "centre_eV": -4.43, "lower_mark_eV": -7.4, "upper_mark_eV": -2.0}, "O 2p": {"electrons_per_atom": 4.8, "centre_eV": -4.92, "lower_mark_eV": -7.4, "upper_mark_eV": -2.1}}, "states_at_the_fermi_level_per_eV_per_atom": 0.44, "mean_states_per_eV_per_atom_in_ranges_from_the_fermi_level": {"−1.5 to 0 eV": 0.17, "−0.3 to 0 eV": 0.39, "0 to 0.3 eV": 0.5, "0 to 1.5 eV": 0.66}, "shares_at_the_fermi_level_percent": {"Pd 4d": 45, "O 2p": 43, "Ag 4d": 2, "the rest": 10}, "states_at_the_fermi_level_per_eV_per_atom_of_its_element": {"Ag 4d": 0.066, "Pd 4d": 0.69, "O 2p": 0.34}}, "ground_state": {"method": "r²SCAN", "program": "our DFT code", "energy_above_hull_meV_per_atom": 123, "magnetic_order": "antiferromagnetic"}, "notes_on_the_results": {"notes": ["Within 1.5 eV of the Fermi level the density of states, per eV and atom and averaged over about 0.1 eV, is highest (0.99) at +0.85 eV. It stays above half of that from +0.12 to +1.33 eV. Unaveraged, it is under 0.002, as in a gap or a very light band, from about −1.02 to −0.52 eV.", "The remaining notes are on the crystal's structure and ground state.", "The crystal's relaxation moved far from the starting structure."]}, "run_times": {"this_property": ["Our DFT code, r²SCAN single point with density of states (14 atoms, 252 k-points, 1,512-point k-mesh for the density of states, spin-polarised): 94 s on 16 vCPUs (Intel Xeon)."]}}